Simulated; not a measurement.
{"material": "amorphous SiO₂/largely crystalline HfO₂ with an oxide layer of 75% Sn and 25% C", "family": "dipole layers between amorphous silica and largely crystalline hafnia", "design": {"dopant": "C", "codopant": "Sn", "share": 75}, "added_cations_1e14_per_cm2": {"C": 1.81, "Sn": 5.44}, "method": "Learned potentials made this structure. NEP89 quenched the two films, and PET-MAD relaxed them, and then, with every mass set to 25 u, melted the middle of the stack at 5000 K, held it at 3200 K for 4.5 ps, cooled it to 1400 K in 9 ps and then to 100 K, and relaxed it. r²SCAN at 500 eV (PAW, Γ point, dipole correction) then relaxed it for up to 12 steps, towards 0.12 eV/Å. Atoms tagged 0 stayed where the potentials put them, and those tagged 2 moved as one body. The undoped stacks' and crystalline oxides' values were calculated beforehand in the DFT code, with the same PAW files. A threshold shift is the vacuum step of a blank, which is the same stack with a layer of HfO₂, less this stack's. In trials with C alone, no chain of bonds joined the silica to the hafnia in 12 of 16 cells. The shift of such a cell is that of two separate faces with the oxide between them, and not of a bonded gate stack. About half of the carbon was free CO₂.", "check_against_measurements": "This method missed its check: for six elements, differences between mean shifts were 0.32 V off, where 0.25 was allowed and predicting no change gives 0.44. That supports a large change's direction, and not its size. The other quantities are unchecked. No measured shift was compared for C. No measured shift was compared for Sn.", "limits": "There is no silicon channel, gate metal or fixed charge, and the layer was put at the interface by hand. The potentials have no explicit long-range electrostatics. PET-MAD's energies favour large dipoles more than r²SCAN's do, so it probably exaggerates differences between layers. The slab's free faces can set its gap. The melt's height is fixed by an assumed volume for each oxide, which the added thickness mostly repeats.", "note": "This is one small glass. Its step scatters from glass to glass by 0.6 to 1.2 V, depending on the layer, so only the mean of many is a prediction. A state's shares are as the DFT code divides it among the atoms, and another division would give other shares.", "zero_of_the_shifts": "The blank only adds HfO₂ to HfO₂, which should shift nothing, yet its vacuum step lies 0.26 ± 0.05 V from that of the stack with no layer, for an unknown cause. So the zero of these shifts is unsure by about that much, and those from the blank were mostly more negative than the measured ones. This layer's mean shift is negative from the blank and positive from the stack with no layer, so the calculation doesn't show which way it moves a threshold.", "threshold_shift_of_all_cells_V": {"mean": -0.036, "standard_error": 0.083, "cells": 109, "mean_from_the_stack_with_no_layer": 0.243}, "r2SCAN": {"vacuum_step_hafnia_less_silica_eV": -1.971, "slab_gap_eV": 3.16, "highest_filled_state_shares": {"O": 0.96, "Si": 0.02, "Hf": 0.0, "Sn": 0.01, "C": 0.0}, "lowest_empty_state_shares": {"O": 0.58, "Si": 0.04, "Hf": 0.04, "Sn": 0.34, "C": 0.0}, "threshold_shift_V": 0.291, "largest_force_left_eV_per_angstrom": 0.188, "dopants": {"C": {"effective_coordination_number": 2.98, "oxygen_bond_angstrom": 1.277, "share_of_its_oxygens_on_Si": 0.17, "share_of_its_oxygens_on_Hf": 0.67}, "Sn": {"effective_coordination_number": 4.82, "oxygen_bond_angstrom": 2.016, "share_of_its_oxygens_on_Si": 0.44, "share_of_its_oxygens_on_Hf": 0.44}}, "Si_O_Si_bridges": 42, "oxygens_on_one_Si": 13, "O_O_bonds": 0}, "structure_from_the_learned_potentials": {"cell_angstrom": [10.5, 10.5, 29.0], "elements": "O O Si O O Si O Si Si O O O Si O O O O O O O O O O Si O O O O O Si Si O Si Si O O O O Si O O O O Si Si O Si Si Si O O Si Si O Si O O O Si O O O Si O Si O O Si O O O Si O O Hf O O O Hf O Hf O O O O O O Hf O O Hf O O O O O Hf O Hf O Hf O Hf O Hf Hf O Hf Hf Hf O Hf O O Hf O O Hf O Hf O Hf O O O O O O O O Hf Hf O Hf O O O O Hf O Hf O O O Sn Sn O O O O O O Sn O O C O O O O Sn Sn Sn O O O C O", "tags": "101110010000011110111100011001100101111000100010100000101101001000011010121221211211122112111121122211222212222121212122112212211112111222211212111111111111111111111111", "positions_angstrom": [[3.894, 4.493, 13.511], [4.267, 9.809, 8.654], [2.892, 1.74, 11.437], [1.756, 2.802, 11.919], [2.711, 1.545, 14.864], [1.011, 0.326, 6.607], [6.202, 9.382, 6.734], [9.206, 1.908, 14.04], [4.406, 6.244, 7.076], [1.91, 1.123, 5.506], [3.037, 5.492, 7.467], [6.726, 3.792, 5.046], [10.164, 8.204, 6.494], [1.181, 6.466, 9.85], [7.76, 2.62, 14.178], [2.537, 0.39, 12.275], [8.604, 4.026, 11.041], [7.624, 4.59, 7.464], [2.325, 9.214, 10.309], [8.172, 9.569, 10.997], [4.253, 2.608, 11.673], [2.842, 1.248, 9.886], [8.337, 10.475, 7.725], [10.288, 6.881, 9.036], [7.386, 8.302, 8.773], [1.84, 4.055, 9.252], [3.46, 5.11, 11.004], [5.408, 3.419, 7.328], [9.9, 5.67, 8.03], [2.29, 9.305, 11.935], [7.811, 0.25, 12.077], [10.489, 1.35, 7.313], [3.357, 1.663, 6.032], [1.922, 5.154, 10.474], [8.288, 2.269, 6.393], [1.028, 5.152, 12.062], [5.986, 4.641, 12.056], [0.87, 9.919, 18.386], [7.889, 8.126, 10.317], [9.252, 4.658, 5.542], [2.946, 2.609, 7.314], [0.332, 9.541, 5.881], [6.678, 10.196, 13.09], [2.288, 4.052, 7.642], [7.985, 3.82, 6.074], [8.599, 2.178, 9.028], [7.791, 2.827, 10.289], [4.647, 9.438, 7.113], [2.805, 10.281, 9.18], [0.233, 6.815, 5.86], [1.908, 10.267, 7.832], [6.268, 4.406, 8.318], [8.918, 1.454, 7.631], [4.84, 5.424, 5.71], [4.446, 4.223, 12.042], [10.433, 8.205, 8.109], [0.892, 8.589, 12.425], [6.474, 3.604, 9.678], [7.622, 9.087, 7.388], [9.259, 7.209, 10.227], [4.16, 0.255, 6.26], [5.475, 5.844, 8.284], [1.013, 3.72, 13.024], [4.175, 7.852, 6.866], [10.364, 5.351, 6.498], [8.543, 8.26, 6.335], [1.026, 4.237, 6.641], [3.541, 8.418, 14.344], [5.055, 8.537, 14.854], [4.233, 2.712, 5.116], [7.362, 1.583, 11.235], [5.255, 3.833, 5.732], [9.104, 6.235, 13.268], [6.552, 0.755, 23.893], [6.692, 2.662, 19.754], [6.555, 4.254, 23.903], [1.301, 0.753, 23.894], [3.921, 0.482, 16.395], [2.596, 9.495, 23.525], [0.273, 7.647, 20.231], [7.1, 6.298, 19.718], [9.322, 2.503, 22.134], [5.209, 0.663, 20.255], [10.491, 0.731, 20.38], [7.873, 4.355, 19.764], [8.993, 7.755, 23.946], [6.6, 6.001, 21.942], [9.317, 4.328, 18.228], [0.597, 5.463, 17.943], [6.597, 9.505, 21.936], [4.11, 4.455, 18.73], [7.712, 0.957, 19.892], [5.621, 5.959, 18.308], [3.038, 4.573, 16.827], [6.601, 2.511, 21.94], [5.528, 9.491, 18.201], [7.064, 3.587, 15.707], [1.349, 5.999, 21.942], [2.599, 2.499, 23.527], [6.553, 7.756, 23.895], [6.768, 9.68, 19.797], [3.634, 7.258, 16.614], [7.848, 9.501, 23.52], [4.069, 9.497, 22.134], [10.435, 0.753, 22.42], [7.849, 2.501, 23.524], [8.115, 8.149, 20.011], [7.849, 6.002, 23.527], [2.597, 5.996, 23.529], [10.434, 7.752, 22.421], [3.742, 7.749, 23.952], [4.228, 0.727, 18.462], [3.747, 4.247, 23.954], [10.186, 2.398, 18.232], [5.183, 7.749, 22.424], [2.458, 4.031, 19.731], [4.071, 5.999, 22.141], [9.877, 9.405, 19.738], [1.3, 7.748, 23.897], [10.438, 4.252, 22.424], [2.538, 1.443, 18.967], [4.494, 7.684, 18.303], [8.993, 0.749, 23.945], [9.32, 9.503, 22.128], [8.323, 6.221, 17.99], [3.741, 0.744, 23.947], [1.351, 2.509, 21.94], [9.766, 1.409, 15.484], [0.005, 4.277, 20.227], [2.961, 9.218, 18.439], [1.9, 6.304, 16.453], [5.188, 4.251, 22.428], [1.309, 7.966, 17.558], [1.052, 2.398, 19.767], [1.568, 4.137, 14.491], [4.073, 2.501, 22.14], [1.347, 9.5, 21.938], [8.996, 4.25, 23.948], [5.182, 0.749, 22.422], [8.691, 9.878, 18.2], [1.309, 5.872, 19.813], [1.304, 4.252, 23.902], [9.043, 4.427, 16.232], [9.321, 6.002, 22.138], [7.719, 5.515, 12.031], [8.559, 6.397, 15.82], [3.51, 8.568, 12.715], [5.192, 3.103, 15.727], [5.053, 2.591, 18.431], [5.548, 7.77, 20.219], [5.337, 4.248, 20.34], [3.128, 6.398, 19.137], [6.763, 9.543, 14.954], [7.669, 2.796, 17.682], [6.965, 7.159, 11.219], [3.148, 0.474, 15.405], [10.106, 3.046, 13.31], [7.076, 0.566, 16.144], [0.095, 6.672, 15.353], [6.956, 5.461, 15.077], [0.525, 6.914, 13.39], [8.774, 1.097, 17.195], [3.408, 3.528, 15.14], [2.726, 9.823, 14.918], [9.106, 0.655, 12.987], [8.16, 8.286, 15.444], [1.725, 9.026, 18.108], [2.392, 7.188, 14.494]]}, "structure_after_r2SCAN": {"cell_angstrom": [10.5, 10.5, 29.0], "elements": "O O Si O O Si O Si Si O O O Si O O O O O O O O O O Si O O O O O Si Si O Si Si O O O O Si O O O O Si Si O Si Si Si O O Si Si O Si O O O Si O O O Si O Si O O Si O O O Si O O Hf O O O Hf O Hf O O O O O O Hf O O Hf O O O O O Hf O Hf O Hf O Hf O Hf Hf O Hf Hf Hf O Hf O O Hf O O Hf O Hf O Hf O O O O O O O O Hf Hf O Hf O O O O Hf O Hf O O O Sn Sn O O O O O O Sn O O C O O O O Sn Sn Sn O O O C O", "tags": "101110010000011110111100011001100101111000100010100000101101001000011010121221211211122112111121122211222212222121212122112212211112111222211212111111111111111111111111", "positions_angstrom": [[3.663, 4.573, 13.415], [4.267, 9.809, 8.654], [2.713, 1.642, 11.402], [1.483, 2.627, 11.798], [2.348, 1.365, 14.659], [1.011, 0.326, 6.607], [6.202, 9.382, 6.734], [9.014, 1.742, 13.878], [4.406, 6.244, 7.076], [1.91, 1.123, 5.506], [3.037, 5.492, 7.467], [6.726, 3.792, 5.046], [10.164, 8.204, 6.494], [1.181, 6.487, 9.822], [7.512, 2.363, 13.925], [2.487, 0.282, 12.238], [8.432, 4.007, 11.111], [7.624, 4.59, 7.464], [2.367, 9.129, 10.262], [8.072, 9.436, 10.98], [4.001, 2.549, 11.767], [2.758, 1.204, 9.853], [8.337, 10.475, 7.725], [10.288, 6.881, 9.036], [7.386, 8.302, 8.773], [1.718, 4.007, 9.197], [3.302, 5.061, 10.912], [5.408, 3.419, 7.328], [9.9, 5.67, 8.03], [2.259, 9.203, 11.882], [7.674, 0.16, 11.949], [10.489, 1.35, 7.313], [3.357, 1.663, 6.032], [1.784, 5.102, 10.391], [8.288, 2.269, 6.393], [0.816, 5.02, 11.873], [5.748, 4.476, 11.872], [0.664, 9.823, 17.931], [7.831, 8.0, 10.297], [9.252, 4.658, 5.542], [2.946, 2.609, 7.314], [0.332, 9.541, 5.881], [6.461, 10.213, 12.914], [2.288, 4.052, 7.642], [7.985, 3.82, 6.074], [8.599, 2.178, 9.028], [7.736, 2.798, 10.268], [4.647, 9.438, 7.113], [2.798, 10.234, 9.166], [0.233, 6.815, 5.86], [1.908, 10.267, 7.832], [6.268, 4.406, 8.318], [8.918, 1.454, 7.631], [4.84, 5.424, 5.71], [4.214, 4.181, 11.968], [10.433, 8.205, 8.109], [0.773, 8.606, 12.24], [6.429, 3.537, 9.626], [7.622, 9.087, 7.388], [9.245, 7.162, 10.22], [4.16, 0.255, 6.26], [5.475, 5.844, 8.284], [0.722, 3.6, 12.825], [4.175, 7.852, 6.866], [10.364, 5.351, 6.498], [8.543, 8.26, 6.335], [1.026, 4.237, 6.641], [3.377, 8.128, 14.371], [4.947, 8.458, 14.719], [4.233, 2.712, 5.116], [7.284, 1.5, 11.121], [5.255, 3.833, 5.732], [8.972, 6.337, 13.048], [6.295, 0.664, 23.38], [6.424, 2.666, 19.248], [6.298, 4.164, 23.39], [1.044, 0.662, 23.38], [3.855, 0.403, 15.947], [2.339, 9.405, 23.011], [0.042, 7.522, 19.734], [6.816, 6.203, 19.232], [9.065, 2.412, 21.621], [5.003, 0.54, 19.76], [10.234, 0.646, 19.867], [7.647, 4.306, 19.357], [8.736, 7.664, 23.432], [6.343, 5.911, 21.428], [9.033, 4.3, 17.774], [0.321, 5.357, 17.495], [6.34, 9.414, 21.423], [3.853, 4.376, 18.238], [7.444, 0.947, 19.123], [5.347, 5.866, 17.732], [2.812, 4.448, 16.427], [6.344, 2.421, 21.426], [5.324, 9.37, 17.702], [6.829, 3.528, 15.26], [1.092, 5.908, 21.428], [2.342, 2.408, 23.014], [6.296, 7.665, 23.381], [6.561, 9.565, 19.263], [3.357, 7.298, 15.952], [7.591, 9.411, 23.006], [3.812, 9.407, 21.621], [10.178, 0.662, 21.906], [7.592, 2.41, 23.01], [7.848, 8.0, 19.593], [7.592, 5.911, 23.013], [2.34, 5.906, 23.016], [10.177, 7.661, 21.907], [3.485, 7.658, 23.438], [3.992, 0.644, 17.997], [3.49, 4.156, 23.44], [9.874, 2.361, 17.845], [4.926, 7.658, 21.91], [2.234, 3.978, 19.298], [3.814, 5.909, 21.627], [9.685, 9.268, 19.272], [1.043, 7.658, 23.383], [10.18, 4.162, 21.911], [2.287, 1.402, 18.403], [4.293, 7.607, 17.726], [8.736, 0.659, 23.431], [9.063, 9.412, 21.615], [8.016, 6.132, 17.522], [3.484, 0.653, 23.434], [1.094, 2.418, 21.427], [9.505, 1.287, 15.342], [-0.232, 4.204, 19.744], [2.759, 9.137, 17.914], [1.62, 6.142, 16.041], [4.931, 4.161, 21.914], [1.089, 7.874, 17.087], [0.809, 2.32, 19.282], [1.302, 3.995, 14.288], [3.816, 2.411, 21.627], [1.09, 9.409, 21.424], [8.739, 4.159, 23.434], [4.925, 0.659, 21.908], [8.432, 9.671, 17.814], [1.089, 5.771, 19.33], [1.047, 4.161, 23.388], [8.753, 4.409, 15.757], [9.064, 5.911, 21.624], [7.417, 5.411, 12.148], [8.387, 6.356, 15.274], [3.399, 8.417, 12.713], [4.972, 3.024, 15.331], [4.78, 2.526, 17.986], [5.248, 7.671, 19.664], [5.115, 4.257, 19.832], [2.83, 6.325, 18.429], [6.538, 9.552, 14.749], [7.376, 2.879, 17.239], [6.864, 7.016, 11.121], [2.898, 0.302, 15.12], [9.824, 2.943, 13.155], [6.779, 0.544, 15.986], [-0.108, 6.627, 15.054], [6.892, 5.34, 14.228], [0.363, 6.893, 13.062], [8.44, 1.038, 17.022], [3.141, 3.31, 14.805], [2.46, 9.634, 14.771], [8.989, 0.474, 12.867], [7.905, 8.236, 15.176], [1.505, 8.936, 17.62], [2.118, 6.92, 14.116]]}, "run_times": ["melt and quench of 2 cells with the learned potential PET-MAD, 64 runs (168 atoms): 2,251 to 5,944 s each on 4 vCPUs (AMD EPYC, Intel Xeon).", "r²SCAN relaxation, 119 runs (168 atoms): 182 to 920 s each on 16 vCPUs (AMD EPYC, Intel Xeon).", "HSE06 single point, 4 runs (168 atoms): 528 to 928 s each on 16 vCPUs (AMD EPYC, Intel Xeon)."]}